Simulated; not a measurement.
{"formula": "C26H34N4", "space_group": "P-1", "property": "band gap", "method": {"name": "HSE06, without phonons or spin–orbit coupling, but for the values that name the coupling", "program": "dft", "known_error": ""}, "notes": ["Coordinates of k are in the reciprocal axes of the conventional cell."], "structure": {"cell": {"a": 5.193, "b": 8.115, "c": 12.139, "alpha": 79.33, "beta": 88.1, "gamma": 89.44}, "sites": [["C", "2i", 0.0079, 0.0906, 0.2235], ["C", "2i", 0.0444, 0.6134, 0.8101], ["C", "2i", 0.0632, 0.3779, 0.4319], ["C", "2i", 0.1285, 0.2437, 0.3646], ["C", "2i", 0.1428, 0.649, 0.4886], ["C", "2i", 0.1776, 0.9212, 0.8684], ["C", "2i", 0.2065, 0.5268, 0.4193], ["C", "2i", 0.2307, 0.6249, 0.9015], ["C", "2i", 0.2924, 0.798, 0.4734], ["C", "2i", 0.351, 0.7793, 0.0411], ["C", "2i", 0.4147, 0.5638, 0.3392], ["C", "2i", 0.4521, 0.2892, 0.6746], ["C", "2i", 0.4859, 0.8299, 0.3934], ["H", "2i", 0.0008, 0.0235, 0.7124], ["H", "2i", 0.091, 0.5053, 0.7712], ["H", "2i", 0.1518, 0.4057, 0.1517], ["H", "2i", 0.1269, 0.0282, 0.9082], ["H", "2i", 0.1245, 0.1216, 0.4205], ["H", "2i", 0.207, 0.1, 0.1875], ["H", "2i", 0.2201, 0.5104, 0.9653], ["H", "2i", 0.2519, 0.8869, 0.5279], ["H", "2i", 0.3358, 0.6673, 0.1063], ["H", "2i", 0.3272, 0.2574, 0.3299], ["H", "2i", 0.2964, 0.2643, 0.7373], ["H", "2i", 0.3741, 0.9432, 0.8307], ["H", "2i", 0.3059, 0.8883, 0.0793], ["H", "2i", 0.4298, 0.6345, 0.8653], ["H", "2i", 0.4088, 0.053, 0.6185], ["H", "2i", 0.4693, 0.4728, 0.2879], ["H", "2i", 0.4471, 0.2094, 0.9913], ["N", "2i", 0.0537, 0.7651, 0.7242], ["N", "2i", 0.1705, 0.7689, 0.9538]], "relaxed_in": "r²SCAN+rVV10", "starting_structure": "a measured one from the Crystallography Open Database"}, "values": {"band_gap_eV": 2.32, "gap_type": "direct", "valence_top_at": "zone-boundary point k = (0.5, 0.5, 0)", "conduction_bottom_at": "zone-boundary point k = (0.5, 0.5, 0)", "least_direct_gap_eV": 2.32, "band_gap_with_spin_orbit_eV": 2.32}, "ground_state": {"method": "r²SCAN+rVV10", "program": "dft", "energy_above_hull_meV_per_atom": 144, "band_gap_eV": 1.77, "magnetic_order": "none"}, "notes_on_the_results": {"notes": ["Spin–orbit coupling doesn't change the gap in r²SCAN on this structure, and so is taken not to change HSE06's.", "The remaining notes are on the crystal's structure and ground state.", "Its volume ends 5% smaller than in the measured structure from which it began. The calculation leaves out thermal and zero-point expansion."]}, "run_times": {"this_property": ["HSE06 single point with band energies (64 atoms, 24 k-points, bands at 4 k-points): 23 s on 32 vCPUs (AMD EPYC).", "r²SCAN single point, 2 runs (64 atoms): 5 s (24 k-points) and 14 s (84 k-points) on 16 vCPUs (AMD EPYC).", "r²SCAN single point with band energies, 3 runs (64 atoms, 24 k-points): from 8 s (bands at 15 k-points) to 19 s (bands at 110 k-points) on 16 vCPUs, summing to 40 s.", "r²SCAN+SOC single point with band energies (64 atoms, 24 k-points, with a search for the band edges over many further k-points): 34 s on 16 vCPUs (Intel Xeon).", "Together these used 37 vCPU-minutes.", "Of these, the runs added for a study of the band edges with spin–orbit coupling (methods run: r²SCAN, r²SCAN+SOC) used 25 vCPU-minutes.", "A calculation may also rest on runs that weren't added for it."]}}